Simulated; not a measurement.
{"formula": "Ta2PdSe2S4", "space_group": "C2/m", "property": "electric field gradients and quadrupole couplings", "method": {"name": "r²SCAN+rVV10", "program": "dft", "known_error": "In our tests on 74 crystals, 83 quadrupole couplings of various elements lay typically 10% from the measured ones, and within 25% four times in five, though small ones can be far off."}, "notes": ["The gradients are for atoms at rest. Vzz is the tensor's principal value of largest size. A coupling is the size of eQVzz/h, for the isotope's tabulated quadrupole moment Q (Stone, IAEA, INDC(NDS)-0833, 2021). A site's number counts its element's sites in the structure's order.", "Spin–orbit coupling is left out, which can move the gradients at and beside Ta. In our tests it moved some heavy elements' by next to nothing, and Bi's in Bi₂Se₃ by over half."], "caution": "Some of these results are doubtful; see the notes after them.", "structure": {"cell": {"a": 12.258, "b": 3.327, "c": 10.429, "beta": 118.7}, "sites": [["Pd", "2a", 0, 0, 0], ["Ta", "4i", 0.3116, 0, 0.7005], ["Se", "4i", 0.2283, 0, 0.1337], ["S", "4i", 0.0183, 0, 0.234], ["S", "4i", 0.3398, 0, 0.4681]], "relaxed_in": "r²SCAN+rVV10", "starting_structure": "a calculated one from the Open Quantum Materials Database"}, "values": {"sites": {"Pd": {"Vzz_1e21_V_per_m2": null}, "Ta": {"Vzz_1e21_V_per_m2": -14.9, "asymmetry": 0.5, "isotope": "181Ta", "quadrupole_coupling_size_MHz": 1139, "highest_NQR_line_MHz": 238}, "Se": {"Vzz_1e21_V_per_m2": 12.4, "asymmetry": 0.08}, "S1": {"Vzz_1e21_V_per_m2": 7.28, "asymmetry": 0.59, "Vzz_axis": "at 24° to its shortest bond (to Pd)", "isotope": "33S", "quadrupole_coupling_size_MHz": 12.2, "highest_NQR_line_MHz": 6.45}, "S2": {"Vzz_1e21_V_per_m2": 1.5, "asymmetry": 0.66, "Vzz_axis": "at 48° to its shortest bond (to Ta)", "isotope": "33S", "quadrupole_coupling_size_MHz": 2.52, "highest_NQR_line_MHz": 1.35}}}, "ground_state": {"method": "r²SCAN+rVV10", "program": "dft", "energy_above_hull_meV_per_atom": 12, "magnetic_order": "none"}, "notes_on_the_results": {"notes": ["In 10²¹ V/m², Vzz comes out as −1.71 (asymmetry 0.91) at Pd. That isn't given as a value, since it's what is left of large parts that cancel, on which our codes have disagreed.", "By Löwdin's projections, S1's p orbital along the axis of Vzz holds 1.39 electrons, and the two across it 1.54 each on average; S2's p orbital along the axis of Vzz holds 1.46 electrons, and the two across it 1.51 each on average. These counts move charge from anions to cations, so they compare only between sites with like neighbours, and to about 0.03 electron. In our tests an imbalance of under 0.2 electron followed the gradient poorly.", "At Ta and Se, a coarser mesh of k-points may change the gradient by up to a quarter, or by 0.04 × 10²¹ V/m² where it is small.", "Where the asymmetry is near 1, Vzz's sign and axis say little.", "The remaining notes are on the crystal's structure and ground state.", "The crystal lies 12 meV per atom above another structure of this formula, one from OQMD in space group C2/m too but with its atoms arranged differently.", "The ground state's bands, in r²SCAN+rVV10, touch or overlap only slightly, and that functional can close a real gap."]}, "run_times": {"this_property": ["r²SCAN+rVV10 single point with electric field gradients, 2 runs (9 atoms): 9 s (1,152 k-points) and 18 s (2,541 k-points) on 16 vCPUs (AMD EPYC).", "r²SCAN+rVV10 single point (9 atoms, 480 k-points): 20 s on 16 vCPUs (Intel Xeon).", "Together these used 13 vCPU-minutes."]}}